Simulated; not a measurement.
{"material": "amorphous Al₆₃Ge₂₀Si₁₇ oxide", "family": "silicate glasses and oxynitrides", "design": {"base": "Al", "second": "Si", "second_percent": 17, "third": "Ge", "third_percent": 20, "fourth": null, "fourth_percent": 0, "nitrogen": 0}, "nominal_atomic_percent": {"Al": 23.46, "Ge": 7.45, "O": 62.76, "Si": 6.33}, "method": "One cell of this glass, which learned potentials quenched from the melt and DFT then relaxed. One cell's values scatter about the glass's. Springs kept the hot anions from pairing. So fast a quench leaves more disorder than a real glass has, and the composition may really crystallise or unmix. VASP then calculated the cells in r²SCAN+rVV10 at one k-point, without spin. A cell counts as relaxed if no force is over 0.15 eV/Å. A learned potential proposes how the ions follow a strain or a field, and directions in which it slides are pinned. That can leave one cell's modulus a fifth too high. The moduli are Voigt's averages, an upper bound. Neighbours are counted within 1.32 times the cation's usual distance to its three nearest anions, and their means are over the cations. The mean bond length averages each kind of bond's median. The formation energy is from the elements' crystals and molecules, whose runs had their own cutoff and k-meshes, with no correction. The electrons' responses are plain r²SCAN's. The spectrum is of independent electrons on a finer mesh, with the empty bands raised by HSE06's shift. Tauc's line is fitted where α is 30,000 to 100,000 per cm, and no gap is given where it ends well below the cells' lowest transitions. The index is at 633 nm, from ε∞ in a finite field, with that spectrum's dispersion.", "check_against_measurements": {"summary": "Against measurements on dense films and bulk glasses of oxides and oxynitrides, this method's mean error, and its root-mean-square error in a change, were: density 1% low and 5% (45 cases); Young's modulus 18% low and 21% (29 cases); index 1% high and 3% (34 cases); dielectric constant κ 3% low and 37% (76 cases); Tauc gap 13% low and 23% (31 cases, and 1 with no value). Over amorphous materials of all sorts, they were 1% high and 2% for 50 bond lengths, and 1% high and 13% for 53 coordination numbers. No formation energy or thermal conductivity was compared.", "properties": {"density": {"bar": "met", "least_change_taken_as_resolved": "12%"}, "Young's modulus": {"bar": "missed, with an error in a change of 21% (23% among films), against a bar of 11% and 64% for predicting no change", "least_change_taken_as_resolved": "26%"}, "refractive index": {"bar": "missed, with an error in a change of 4.1% among films, against a bar of 3.5% and 19% for predicting no change", "least_change_taken_as_resolved": "7%"}, "dielectric constant κ": {"bar": "missed, with an error in a change of 37% (45% among films), against a bar of 15% and 90% for predicting no change", "least_change_taken_as_resolved": "57%"}, "Tauc gap": {"bar": "missed, with an error in a change of 23%, against a bar of 9% and 39% for predicting no change", "least_change_taken_as_resolved": "26%"}, "mean bond length": {"bar": "missed, with an error in a change of 2.7% among films, against a bar of 2% and 22% for predicting no change", "least_change_taken_as_resolved": "4%"}, "mean coordination number": {"bar": "missed, with an error in a change of 13% (15% among films), against a bar of 10% and 69% for predicting no change", "least_change_taken_as_resolved": "17%"}}}, "atoms_in_the_cell": {"Al": 24, "Ge": 7, "O": 64, "Si": 7}, "density_g_per_cm3": 3.291, "youngs_modulus_gpa": 122.003, "mean_coordination": 4.447, "mean_bond_length_angstrom": 1.78, "formation_energy_ev_per_atom": -2.843, "bulk_modulus_gpa": 92.1, "shear_modulus_gpa": 47.687, "failures": [], "structure_from_the_learned_potential": {"cubic_cell_side_angstrom": 10.635, "positions_angstrom": {"Al": [[0.99, 1.247, 3.034], [2.628, 5.502, 1.064], [7.474, 2.887, 5.061], [4.63, 1.563, 5.685], [4.214, 6.294, 6.389], [7.622, 8.927, 4.821], [5.643, 2.832, 2.492], [8.344, 1.531, 8.908], [6.228, 7.736, 7.617], [10.183, 7.816, 5.015], [9.052, 2.987, 3.118], [3.566, 8.302, 1.44], [9.447, 7.18, 8.375], [9.669, 0.228, 4.587], [5.184, 3.816, 7.109], [0.674, 4.55, 2.64], [1.921, 9.529, 3.819], [3.863, 9.332, 8.878], [5.011, 5.852, 3.08], [0.497, 7.719, 1.916], [6.959, 5.775, 0.902], [8.555, 6.372, 2.997], [2.519, 2.47, 0.789], [3.321, 3.971, 4.597]], "Ge": [[3.036, 1.671, 8.575], [1.133, 5.268, 5.873], [7.669, 5.778, 6.009], [7.703, 0.265, 2.012], [6.443, 3.478, 10.104], [4.303, 0.539, 2.553], [9.399, 4.254, 9.523]], "O": [[0.602, 1.18, 5.137], [8.498, 8.134, 9.468], [2.021, 8.508, 2.307], [7.132, 8.987, 6.572], [5.231, 0.086, 6.324], [7.239, 3.203, 3.307], [10.245, 3.384, 0.202], [4.24, 2.258, 7.444], [3.541, 9.298, 4.465], [1.794, 4.89, 4.227], [5.955, 5.476, 6.283], [5.843, 4.022, 1.039], [0.143, 8.005, 7.594], [1.215, 8.527, 5.292], [4.986, 1.468, 3.91], [4.305, 6.702, 4.458], [10.138, 5.695, 9.008], [10.332, 8.567, 0.673], [4.025, 1.998, 1.552], [7.067, 1.903, 10.058], [5.661, 9.29, 8.488], [8.896, 3.109, 8.345], [0.232, 10.298, 3.335], [2.565, 2.822, 9.751], [7.532, 0.656, 7.675], [4.542, 9.653, 1.797], [3.747, 4.581, 6.215], [7.869, 6.716, 7.502], [8.361, 4.282, 5.639], [9.683, 0.92, 9.884], [2.69, 8.901, 7.662], [8.119, 10.244, 3.587], [1.038, 6.062, 1.622], [10.045, 7.453, 3.28], [4.785, 6.693, 8.235], [3.265, 5.556, 10.107], [10.332, 6.183, 5.741], [4.905, 7.958, 6.335], [5.971, 2.775, 5.889], [9.459, 4.798, 2.86], [5.672, 4.141, 8.739], [3.527, 0.273, 9.449], [0.93, 3.651, 6.483], [1.033, 1.423, 1.135], [5.828, 6.618, 10.564], [7.852, 9.633, 0.858], [6.238, 1.133, 1.869], [8.833, 1.849, 4.62], [8.335, 6.981, 1.234], [0.242, 2.856, 3.122], [7.857, 4.669, 10.391], [9.047, 1.582, 1.766], [2.182, 3.936, 1.711], [9.32, 9.303, 5.395], [2.567, 0.495, 3.139], [8.096, 7.029, 4.742], [2.255, 6.541, 6.622], [4.581, 4.156, 3.401], [3.876, 6.555, 1.868], [6.083, 8.669, 4.025], [6.724, 5.935, 2.687], [1.717, 1.328, 7.458], [3.725, 8.123, 10.246], [2.897, 2.341, 5.211]], "Si": [[6.391, 10.259, 7.303], [1.574, 8.104, 6.887], [4.425, 6.607, 9.814], [4.727, 8.315, 4.76], [1.465, 2.135, 6.094], [8.772, 8.375, 0.386], [10.18, 1.764, 0.486]]}}, "structure_relaxed_by_dft": {"cubic_cell_side_angstrom": 10.624, "positions_angstrom": {"Al": [[0.989, 1.25, 3.039], [2.616, 5.495, 1.062], [7.464, 2.869, 5.059], [4.618, 1.566, 5.69], [4.21, 6.29, 6.384], [7.613, 8.918, 4.807], [5.633, 2.835, 2.498], [8.348, 1.517, 8.895], [6.232, 7.711, 7.61], [10.168, 7.807, 5.008], [9.041, 2.994, 3.117], [3.564, 8.295, 1.432], [9.443, 7.176, 8.355], [9.66, 0.221, 4.582], [5.177, 3.817, 7.104], [0.668, 4.549, 2.647], [1.918, 9.52, 3.809], [3.866, 9.327, 8.878], [5.004, 5.847, 3.074], [0.492, 7.719, 1.909], [6.953, 5.762, 0.897], [8.541, 6.37, 2.99], [2.515, 2.475, 0.796], [3.306, 3.971, 4.589]], "Ge": [[3.023, 1.676, 8.574], [1.124, 5.266, 5.883], [7.672, 5.76, 5.993], [7.696, 0.271, 1.999], [6.447, 3.466, 10.095], [4.306, 0.543, 2.555], [9.404, 4.248, 9.509]], "O": [[0.593, 1.174, 5.131], [8.476, 8.117, 9.442], [2.02, 8.502, 2.297], [7.122, 8.975, 6.558], [5.203, 0.084, 6.337], [7.23, 3.197, 3.311], [10.246, 3.386, 0.21], [4.223, 2.268, 7.438], [3.529, 9.292, 4.474], [1.777, 4.89, 4.227], [5.953, 5.468, 6.278], [5.851, 4.019, 1.044], [0.15, 8.007, 7.589], [1.212, 8.522, 5.28], [4.984, 1.475, 3.919], [4.293, 6.694, 4.45], [10.141, 5.691, 8.977], [10.317, 8.562, 0.659], [4.023, 2.014, 1.559], [7.078, 1.889, 10.055], [5.661, 9.267, 8.487], [8.892, 3.099, 8.331], [0.231, 10.285, 3.325], [2.531, 2.826, 9.746], [7.525, 0.654, 7.66], [4.545, 9.638, 1.8], [3.742, 4.577, 6.206], [7.873, 6.705, 7.484], [8.365, 4.259, 5.627], [9.684, 0.91, 9.874], [2.705, 8.903, 7.65], [8.114, 10.221, 3.57], [1.029, 6.06, 1.619], [10.031, 7.453, 3.273], [4.776, 6.679, 8.218], [3.253, 5.546, 10.096], [10.306, 6.182, 5.743], [4.91, 7.945, 6.325], [5.964, 2.772, 5.893], [9.446, 4.799, 2.853], [5.667, 4.135, 8.734], [3.539, 0.282, 9.45], [0.926, 3.643, 6.491], [1.039, 1.422, 1.142], [5.829, 6.608, 10.542], [7.836, 9.63, 0.838], [6.227, 1.137, 1.874], [8.815, 1.829, 4.613], [8.32, 6.981, 1.231], [0.242, 2.854, 3.128], [7.859, 4.666, 10.375], [9.041, 1.585, 1.765], [2.178, 3.934, 1.722], [9.31, 9.29, 5.395], [2.567, 0.5, 3.139], [8.085, 7.019, 4.728], [2.256, 6.541, 6.616], [4.572, 4.156, 3.4], [3.87, 6.55, 1.861], [6.077, 8.658, 4.015], [6.715, 5.93, 2.684], [1.707, 1.31, 7.453], [3.723, 8.111, 10.233], [2.886, 2.341, 5.207]], "Si": [[6.38, 10.243, 7.3], [1.58, 8.112, 6.879], [4.42, 6.592, 9.8], [4.72, 8.308, 4.753], [1.457, 2.127, 6.091], [8.754, 8.366, 0.371], [10.177, 1.763, 0.488]]}}, "run_times": ["melt and quench on the learned potential PET-MAD-S 1.6 (with VASP's single points, to correct its pressure), 6 runs (102 atoms): 2,890 to 13,043 s each on 4 vCPUs (AMD EPYC, Intel Xeon).", "r²SCAN+rVV10 relaxation in VASP, 6 runs (102 atoms): 389 to 1,115 s each on 16 vCPUs (AMD EPYC, Intel Xeon).", "r²SCAN response to a field in VASP, 4 runs (102 atoms): 1,185 to 2,141 s each on 16 vCPUs (AMD EPYC).", "r²SCAN+rVV10 force constants in VASP, 4 runs (102 atoms): 765 to 1,463 s each on 16 vCPUs (AMD EPYC, Intel Xeon).", "r²SCAN+rVV10 elastic constants in VASP, 6 runs (102 atoms): 1,446 to 2,728 s each on 16 vCPUs (AMD EPYC, Intel Xeon).", "HSE06 levels in VASP, 4 runs (102 atoms): 139 to 187 s each on 16 vCPUs (AMD EPYC, Intel Xeon).", "r²SCAN optical spectrum in VASP, 4 runs (102 atoms): 473 to 659 s each on 16 vCPUs (AMD EPYC, Intel Xeon)."]}